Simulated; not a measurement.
{"formula": "Cs2KRhF6", "space_group": "Fm-3m", "property": "elastic stiffness", "method": {"name": "r²SCAN, from the stresses under strains of about 1% with the atoms relaxed, at 0 K", "program": "dft", "known_error": "In our tests of r²SCAN on semiconductors and insulators without moments, the bulk modulus was typically 6% from the measured one (167 crystals), and the shear modulus 4%, mostly too high (57)."}, "notes": ["The constants are the independent ones, in Voigt's notation.", "The first three moduli are a polycrystal's, as Hill's means of Reuss's and Voigt's bounds, and they give the sound speeds and the Debye temperature. The hydrostatic bulk modulus is a single crystal's, in the limit of zero pressure. The minimum conductivity is Cahill's estimate of what vibrations alone would carry in the same solid fully disordered, at high temperature, and isn't the crystal's.", "An elastically stable crystal can still have unstable vibrations.", "The remaining notes are on the crystal's structure and ground state.", "In our tests on compounds of Rh, Ir, Pd, Pt or Au with oxygen or a halogen, the gap in r²SCAN was typically 30 to 50% narrower than HSE06's, which may itself be too wide."], "structure": {"cell": {"a": 9.062}, "sites": [["Cs", "8c", 0.25, 0.25, 0.25], ["K", "4a", 0, 0, 0], ["Rh", "4b", 0.5, 0.5, 0.5], ["F", "24e", 0.2804, 0, 0]], "relaxed_in": "r²SCAN", "starting_structure": "a calculated one from the Materials Project"}, "values": {"bulk_modulus_GPa": 40.8, "shear_modulus_GPa": 19.6, "young_modulus_GPa": 50.6, "poisson_ratio": 0.29, "elastically_stable": true, "elastic_constants_GPa": {"C11": 84.1, "C12": 19.1, "C44": 13.8}, "density_g_per_cm3": 4.66, "hydrostatic_bulk_modulus_GPa": 40.8, "bulk_modulus_bounds_GPa": [40.8, 40.8], "shear_modulus_bounds_GPa": [17.9, 21.3], "universal_anisotropy_index": 0.95, "bulk_over_shear_modulus": 2.08, "young_moduli_along_x_y_z_GPa": [77.0, 77.0, 77.0], "linear_compressibilities_along_x_y_z_per_TPa": [8.18, 8.18, 8.18], "longitudinal_sound_speed_km_per_s": 3.79, "transverse_sound_speed_km_per_s": 2.05, "mean_sound_speed_km_per_s": 2.29, "debye_temperature_K": 257, "minimum_lattice_thermal_conductivity_W_per_m_K": 0.63}, "measured": ["Measured: density 4.59 g/cm³ (elpasolite, powder)."], "ground_state": {"method": "r²SCAN", "program": "dft", "energy_above_hull_meV_per_atom": 0, "magnetic_order": "none"}, "run_times": {"this_property": ["r²SCAN relaxation in a fixed cell for the elastic constants, 2 runs (10 atoms, 5×5×5 k-mesh, 3 steps): 18 s each on 4 vCPUs (AMD EPYC)."]}}